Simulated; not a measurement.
{"series": "CH₃OH splitting across the bonds of porous organosilicate glass (SiCOH) with two methyl groups to three Si", "what_changes": "the bond", "about": "These values are gathered from the members' own records, and the series may have further members that aren't given here. A pair of members is compared in the methods that have both. The methods disagree on it if two put it in opposite orders, each by more than any stated margin, and it's otherwise too close to tell if one is within that margin. Signs are counted likewise. A percentage is null where the mean size is within the margin. Agreement between methods doesn't show that they're right.", "quantities": [{"quantity": "the lowest top over the free gas, in eV", "methods_and_checks": ["Plane-wave PAW DFT in VASP 6.6.1, at Γ, in periodic amorphous cells with no surface, which a learned potential quenched or annealed and DFT relaxed. The learned potential PET-MAD searched the bonds, and r²SCAN+rVV10 repeated a few. The other methods are single points at its structures. A molecule H–Y splits across a bond M–X, to give M–Y and X–H. It reacts, with no second one to help it, and energies have no zero-point term. A top is a path's highest saddle, and its barrier counts from the lowest minimum found before it, inside the film. A lowest value is among the few bonds that DFT repeated, and a typical one is a mean over about three near the potential's median. Energies over the free gas include the strain of making room in a cell of fixed volume, which a surface would spare, and which can outweigh the bonds' own energies in a dense film or for a large molecule. At a metal, Y usually ends among several cations, of which M is only one and needn't be the nearest, so a film's different bonds can give much the same products. In a silicate X may have no second Si, so that the reaction there cuts no bridge between two Si. These reactions missed our thin check against measurements: the lowest energies of reaction were about 1.1 eV (530%) too low, the measured ones lay between our lowest and typical ones, and one of three orders was wrong. In small molecules all four functionals put such tops about 0.2 eV (15%) under CCSD(T)'s, so their agreement doesn't bound the error. A typical value is also unsure by about 0.2 eV (11 to 27%), from the choice of bonds. In films with a metal, a harder search moved values by up to 0.4 eV (about half their size), and a large molecule's typical ones by far more."], "members": [{"member": "Si–CH₃", "r²SCAN+rVV10": 1.47, "r²SCAN": 1.72, "rev-vdW-DF2": 1.45, "PBE0-D3(BJ)": 1.59}, {"member": "Si–O", "r²SCAN+rVV10": 0.73, "r²SCAN": 1.02, "rev-vdW-DF2": 0.69, "PBE0-D3(BJ)": 0.84}], "agreement": {"margin": 0.1, "all methods": {"on_each_member's_sign": {"agree": 2, "disagree": 0}, "on_each_pair's_order": {"agree": 1, "disagree": 0}}, "r²SCAN against r²SCAN+rVV10": {"on_each_member's_sign": {"agree": 2, "disagree": 0}, "on_each_pair's_order": {"agree": 1, "disagree": 0}, "mean_difference": 0.27, "mean_absolute_difference_as_percent_of_the_mean_size": 24.5, "mean_absolute_difference_in_changes_between_members_as_percent_of_their_mean_size": 5.4}, "rev-vdW-DF2 against r²SCAN+rVV10": {"on_each_member's_sign": {"agree": 2, "disagree": 0}, "on_each_pair's_order": {"agree": 1, "disagree": 0}, "mean_difference": -0.03, "mean_absolute_difference_as_percent_of_the_mean_size": 2.7, "mean_absolute_difference_in_changes_between_members_as_percent_of_their_mean_size": 2.7}, "PBE0-D3(BJ) against r²SCAN+rVV10": {"on_each_member's_sign": {"agree": 2, "disagree": 0}, "on_each_pair's_order": {"agree": 1, "disagree": 0}, "mean_difference": 0.115, "mean_absolute_difference_as_percent_of_the_mean_size": 10.5, "mean_absolute_difference_in_changes_between_members_as_percent_of_their_mean_size": 1.4}}}, {"quantity": "the barrier at the bond with the lowest top, in eV", "methods_and_checks": ["Plane-wave PAW DFT in VASP 6.6.1, at Γ, in periodic amorphous cells with no surface, which a learned potential quenched or annealed and DFT relaxed. The learned potential PET-MAD searched the bonds, and r²SCAN+rVV10 repeated a few. The other methods are single points at its structures. A molecule H–Y splits across a bond M–X, to give M–Y and X–H. It reacts, with no second one to help it, and energies have no zero-point term. A top is a path's highest saddle, and its barrier counts from the lowest minimum found before it, inside the film. A lowest value is among the few bonds that DFT repeated, and a typical one is a mean over about three near the potential's median. Energies over the free gas include the strain of making room in a cell of fixed volume, which a surface would spare, and which can outweigh the bonds' own energies in a dense film or for a large molecule. At a metal, Y usually ends among several cations, of which M is only one and needn't be the nearest, so a film's different bonds can give much the same products. In a silicate X may have no second Si, so that the reaction there cuts no bridge between two Si. These reactions missed our thin check against measurements: the lowest energies of reaction were about 1.1 eV (530%) too low, the measured ones lay between our lowest and typical ones, and one of three orders was wrong. In small molecules all four functionals put such tops about 0.2 eV (15%) under CCSD(T)'s, so their agreement doesn't bound the error. A typical value is also unsure by about 0.2 eV (11 to 27%), from the choice of bonds. In films with a metal, a harder search moved values by up to 0.4 eV (about half their size), and a large molecule's typical ones by far more."], "members": [{"member": "Si–CH₃", "r²SCAN+rVV10": 2.04, "r²SCAN": 2.07, "rev-vdW-DF2": 2.01, "PBE0-D3(BJ)": 2.16}, {"member": "Si–O", "r²SCAN+rVV10": 1.25, "r²SCAN": 1.29, "rev-vdW-DF2": 1.12, "PBE0-D3(BJ)": 1.31}], "agreement": {"margin": 0.1, "all methods": {"on_each_member's_sign": {"agree": 2, "disagree": 0}, "on_each_pair's_order": {"agree": 1, "disagree": 0}}, "r²SCAN against r²SCAN+rVV10": {"on_each_member's_sign": {"agree": 2, "disagree": 0}, "on_each_pair's_order": {"agree": 1, "disagree": 0}, "mean_difference": 0.035, "mean_absolute_difference_as_percent_of_the_mean_size": 2.1, "mean_absolute_difference_in_changes_between_members_as_percent_of_their_mean_size": 1.3}, "rev-vdW-DF2 against r²SCAN+rVV10": {"on_each_member's_sign": {"agree": 2, "disagree": 0}, "on_each_pair's_order": {"agree": 1, "disagree": 0}, "mean_difference": -0.08, "mean_absolute_difference_as_percent_of_the_mean_size": 4.9, "mean_absolute_difference_in_changes_between_members_as_percent_of_their_mean_size": 12.7}, "PBE0-D3(BJ) against r²SCAN+rVV10": {"on_each_member's_sign": {"agree": 2, "disagree": 0}, "on_each_pair's_order": {"agree": 1, "disagree": 0}, "mean_difference": 0.09, "mean_absolute_difference_as_percent_of_the_mean_size": 5.5, "mean_absolute_difference_in_changes_between_members_as_percent_of_their_mean_size": 7.6}}}, {"quantity": "the lowest energy of reaction, in eV", "methods_and_checks": ["Plane-wave PAW DFT in VASP 6.6.1, at Γ, in periodic amorphous cells with no surface, which a learned potential quenched or annealed and DFT relaxed. The learned potential PET-MAD searched the bonds, and r²SCAN+rVV10 repeated a few. The other methods are single points at its structures. A molecule H–Y splits across a bond M–X, to give M–Y and X–H. It reacts, with no second one to help it, and energies have no zero-point term. A top is a path's highest saddle, and its barrier counts from the lowest minimum found before it, inside the film. A lowest value is among the few bonds that DFT repeated, and a typical one is a mean over about three near the potential's median. Energies over the free gas include the strain of making room in a cell of fixed volume, which a surface would spare, and which can outweigh the bonds' own energies in a dense film or for a large molecule. At a metal, Y usually ends among several cations, of which M is only one and needn't be the nearest, so a film's different bonds can give much the same products. In a silicate X may have no second Si, so that the reaction there cuts no bridge between two Si. These reactions missed our thin check against measurements: the lowest energies of reaction were about 1.1 eV (530%) too low, the measured ones lay between our lowest and typical ones, and one of three orders was wrong. In small molecules all four functionals put such tops about 0.2 eV (15%) under CCSD(T)'s, so their agreement doesn't bound the error. A typical value is also unsure by about 0.2 eV (11 to 27%), from the choice of bonds. In films with a metal, a harder search moved values by up to 0.4 eV (about half their size), and a large molecule's typical ones by far more."], "members": [{"member": "Si–CH₃", "r²SCAN+rVV10": -1.3, "r²SCAN": -1.23, "rev-vdW-DF2": -1.18, "PBE0-D3(BJ)": -1.18}, {"member": "Si–O", "r²SCAN+rVV10": -0.44, "r²SCAN": -0.25, "rev-vdW-DF2": -0.45, "PBE0-D3(BJ)": -0.45}], "agreement": {"margin": 0.1, "all methods": {"on_each_member's_sign": {"agree": 2, "disagree": 0}, "on_each_pair's_order": {"agree": 1, "disagree": 0}}, "r²SCAN against r²SCAN+rVV10": {"on_each_member's_sign": {"agree": 2, "disagree": 0}, "on_each_pair's_order": {"agree": 1, "disagree": 0}, "mean_difference": 0.13, "mean_absolute_difference_as_percent_of_the_mean_size": 14.9, "mean_absolute_difference_in_changes_between_members_as_percent_of_their_mean_size": 14.0}, "rev-vdW-DF2 against r²SCAN+rVV10": {"on_each_member's_sign": {"agree": 2, "disagree": 0}, "on_each_pair's_order": {"agree": 1, "disagree": 0}, "mean_difference": 0.055, "mean_absolute_difference_as_percent_of_the_mean_size": 7.5, "mean_absolute_difference_in_changes_between_members_as_percent_of_their_mean_size": 15.1}, "PBE0-D3(BJ) against r²SCAN+rVV10": {"on_each_member's_sign": {"agree": 2, "disagree": 0}, "on_each_pair's_order": {"agree": 1, "disagree": 0}, "mean_difference": 0.055, "mean_absolute_difference_as_percent_of_the_mean_size": 7.5, "mean_absolute_difference_in_changes_between_members_as_percent_of_their_mean_size": 15.1}}}, {"quantity": "a typical top over the free gas, in eV", "methods_and_checks": ["Plane-wave PAW DFT in VASP 6.6.1, at Γ, in periodic amorphous cells with no surface, which a learned potential quenched or annealed and DFT relaxed. The learned potential PET-MAD searched the bonds, and r²SCAN+rVV10 repeated a few. The other methods are single points at its structures. A molecule H–Y splits across a bond M–X, to give M–Y and X–H. It reacts, with no second one to help it, and energies have no zero-point term. A top is a path's highest saddle, and its barrier counts from the lowest minimum found before it, inside the film. A lowest value is among the few bonds that DFT repeated, and a typical one is a mean over about three near the potential's median. Energies over the free gas include the strain of making room in a cell of fixed volume, which a surface would spare, and which can outweigh the bonds' own energies in a dense film or for a large molecule. At a metal, Y usually ends among several cations, of which M is only one and needn't be the nearest, so a film's different bonds can give much the same products. In a silicate X may have no second Si, so that the reaction there cuts no bridge between two Si. These reactions missed our thin check against measurements: the lowest energies of reaction were about 1.1 eV (530%) too low, the measured ones lay between our lowest and typical ones, and one of three orders was wrong. In small molecules all four functionals put such tops about 0.2 eV (15%) under CCSD(T)'s, so their agreement doesn't bound the error. A typical value is also unsure by about 0.2 eV (11 to 27%), from the choice of bonds. In films with a metal, a harder search moved values by up to 0.4 eV (about half their size), and a large molecule's typical ones by far more."], "members": [{"member": "Si–CH₃", "note": "It's over 3 bonds.", "r²SCAN+rVV10": 1.62, "r²SCAN": 1.87, "rev-vdW-DF2": 1.62, "PBE0-D3(BJ)": 1.77}, {"member": "Si–O", "note": "It's over 3 bonds.", "r²SCAN+rVV10": 1.32, "r²SCAN": 1.6, "rev-vdW-DF2": 1.31, "PBE0-D3(BJ)": 1.41}], "agreement": {"margin": 0.1, "all methods": {"on_each_member's_sign": {"agree": 2, "disagree": 0}, "on_each_pair's_order": {"agree": 1, "disagree": 0}}, "r²SCAN against r²SCAN+rVV10": {"on_each_member's_sign": {"agree": 2, "disagree": 0}, "on_each_pair's_order": {"agree": 1, "disagree": 0}, "mean_difference": 0.265, "mean_absolute_difference_as_percent_of_the_mean_size": 18.0, "mean_absolute_difference_in_changes_between_members_as_percent_of_their_mean_size": 10.0}, "rev-vdW-DF2 against r²SCAN+rVV10": {"on_each_member's_sign": {"agree": 2, "disagree": 0}, "on_each_pair's_order": {"agree": 1, "disagree": 0}, "mean_difference": -0.005, "mean_absolute_difference_as_percent_of_the_mean_size": 0.3, "mean_absolute_difference_in_changes_between_members_as_percent_of_their_mean_size": 3.3}, "PBE0-D3(BJ) against r²SCAN+rVV10": {"on_each_member's_sign": {"agree": 2, "disagree": 0}, "on_each_pair's_order": {"agree": 1, "disagree": 0}, "mean_difference": 0.12, "mean_absolute_difference_as_percent_of_the_mean_size": 8.2, "mean_absolute_difference_in_changes_between_members_as_percent_of_their_mean_size": 20.0}}}, {"quantity": "a typical barrier, in eV", "methods_and_checks": ["Plane-wave PAW DFT in VASP 6.6.1, at Γ, in periodic amorphous cells with no surface, which a learned potential quenched or annealed and DFT relaxed. The learned potential PET-MAD searched the bonds, and r²SCAN+rVV10 repeated a few. The other methods are single points at its structures. A molecule H–Y splits across a bond M–X, to give M–Y and X–H. It reacts, with no second one to help it, and energies have no zero-point term. A top is a path's highest saddle, and its barrier counts from the lowest minimum found before it, inside the film. A lowest value is among the few bonds that DFT repeated, and a typical one is a mean over about three near the potential's median. Energies over the free gas include the strain of making room in a cell of fixed volume, which a surface would spare, and which can outweigh the bonds' own energies in a dense film or for a large molecule. At a metal, Y usually ends among several cations, of which M is only one and needn't be the nearest, so a film's different bonds can give much the same products. In a silicate X may have no second Si, so that the reaction there cuts no bridge between two Si. These reactions missed our thin check against measurements: the lowest energies of reaction were about 1.1 eV (530%) too low, the measured ones lay between our lowest and typical ones, and one of three orders was wrong. In small molecules all four functionals put such tops about 0.2 eV (15%) under CCSD(T)'s, so their agreement doesn't bound the error. A typical value is also unsure by about 0.2 eV (11 to 27%), from the choice of bonds. In films with a metal, a harder search moved values by up to 0.4 eV (about half their size), and a large molecule's typical ones by far more."], "members": [{"member": "Si–CH₃", "note": "It's over 3 bonds.", "r²SCAN+rVV10": 2.13, "r²SCAN": 2.15, "rev-vdW-DF2": 2.1, "PBE0-D3(BJ)": 2.26}, {"member": "Si–O", "note": "It's over 3 bonds.", "r²SCAN+rVV10": 1.77, "r²SCAN": 1.82, "rev-vdW-DF2": 1.72, "PBE0-D3(BJ)": 1.83}], "agreement": {"margin": 0.1, "all methods": {"on_each_member's_sign": {"agree": 2, "disagree": 0}, "on_each_pair's_order": {"agree": 1, "disagree": 0}}, "r²SCAN against r²SCAN+rVV10": {"on_each_member's_sign": {"agree": 2, "disagree": 0}, "on_each_pair's_order": {"agree": 1, "disagree": 0}, "mean_difference": 0.035, "mean_absolute_difference_as_percent_of_the_mean_size": 1.8, "mean_absolute_difference_in_changes_between_members_as_percent_of_their_mean_size": 8.3}, "rev-vdW-DF2 against r²SCAN+rVV10": {"on_each_member's_sign": {"agree": 2, "disagree": 0}, "on_each_pair's_order": {"agree": 1, "disagree": 0}, "mean_difference": -0.04, "mean_absolute_difference_as_percent_of_the_mean_size": 2.1, "mean_absolute_difference_in_changes_between_members_as_percent_of_their_mean_size": 5.6}, "PBE0-D3(BJ) against r²SCAN+rVV10": {"on_each_member's_sign": {"agree": 2, "disagree": 0}, "on_each_pair's_order": {"agree": 1, "disagree": 0}, "mean_difference": 0.095, "mean_absolute_difference_as_percent_of_the_mean_size": 4.9, "mean_absolute_difference_in_changes_between_members_as_percent_of_their_mean_size": 19.4}}}, {"quantity": "a typical energy of reaction, in eV", "methods_and_checks": ["Plane-wave PAW DFT in VASP 6.6.1, at Γ, in periodic amorphous cells with no surface, which a learned potential quenched or annealed and DFT relaxed. The learned potential PET-MAD searched the bonds, and r²SCAN+rVV10 repeated a few. The other methods are single points at its structures. A molecule H–Y splits across a bond M–X, to give M–Y and X–H. It reacts, with no second one to help it, and energies have no zero-point term. A top is a path's highest saddle, and its barrier counts from the lowest minimum found before it, inside the film. A lowest value is among the few bonds that DFT repeated, and a typical one is a mean over about three near the potential's median. Energies over the free gas include the strain of making room in a cell of fixed volume, which a surface would spare, and which can outweigh the bonds' own energies in a dense film or for a large molecule. At a metal, Y usually ends among several cations, of which M is only one and needn't be the nearest, so a film's different bonds can give much the same products. In a silicate X may have no second Si, so that the reaction there cuts no bridge between two Si. These reactions missed our thin check against measurements: the lowest energies of reaction were about 1.1 eV (530%) too low, the measured ones lay between our lowest and typical ones, and one of three orders was wrong. In small molecules all four functionals put such tops about 0.2 eV (15%) under CCSD(T)'s, so their agreement doesn't bound the error. A typical value is also unsure by about 0.2 eV (11 to 27%), from the choice of bonds. In films with a metal, a harder search moved values by up to 0.4 eV (about half their size), and a large molecule's typical ones by far more."], "members": [{"member": "Si–CH₃", "note": "It's over 3 bonds.", "r²SCAN+rVV10": -1.23, "r²SCAN": -1.18, "rev-vdW-DF2": -1.13, "PBE0-D3(BJ)": -1.12}, {"member": "Si–O", "note": "It's over 3 bonds.", "r²SCAN+rVV10": 0.08, "r²SCAN": 0.31, "rev-vdW-DF2": 0.16, "PBE0-D3(BJ)": 0.15}], "agreement": {"margin": 0.1, "all methods": {"on_each_member's_sign": {"agree": 1, "disagree": 0, "too_close_to_tell": 1}, "on_each_pair's_order": {"agree": 1, "disagree": 0}}, "r²SCAN against r²SCAN+rVV10": {"on_each_member's_sign": {"agree": 1, "disagree": 0, "too_close_to_tell": 1}, "on_each_pair's_order": {"agree": 1, "disagree": 0}, "mean_difference": 0.14, "mean_absolute_difference_as_percent_of_the_mean_size": 21.4, "mean_absolute_difference_in_changes_between_members_as_percent_of_their_mean_size": 13.7}, "rev-vdW-DF2 against r²SCAN+rVV10": {"on_each_member's_sign": {"agree": 1, "disagree": 0, "too_close_to_tell": 1}, "on_each_pair's_order": {"agree": 1, "disagree": 0}, "mean_difference": 0.09, "mean_absolute_difference_as_percent_of_the_mean_size": 13.7, "mean_absolute_difference_in_changes_between_members_as_percent_of_their_mean_size": 1.5}, "PBE0-D3(BJ) against r²SCAN+rVV10": {"on_each_member's_sign": {"agree": 1, "disagree": 0, "too_close_to_tell": 1}, "on_each_pair's_order": {"agree": 1, "disagree": 0}, "mean_difference": 0.09, "mean_absolute_difference_as_percent_of_the_mean_size": 13.7, "mean_absolute_difference_in_changes_between_members_as_percent_of_their_mean_size": 3.1}}}]}